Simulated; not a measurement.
{"film": "amorphous In–Ga–Zn oxide (In:Ga:Zn = 4:2:3)", "defect": "an added O₂ molecule", "method": "Plane-wave PAW DFT in our DFT code, at the one k-point (¼, ¼, ¼) and at the film's own fixed lattice. r²SCAN found the structures, with the middle of a smooth cutoff at 330 eV in the searches and then at 540 eV. HSE06, DD-PBE0 and HISS are single points at those structures, at 510 eV. DD-PBE0 has 1/ε∞ = 0.267 of exact exchange, by the film's calculated ε∞, and HISS is a double range-separated hybrid. An even number of electrons was relaxed without spin, and then tested for a lower magnetic state in r²SCAN, but not in the hybrids. \"HSE06, relaxed\" is no single point, but has each structure converged again in HSE06. At each charge DFT relaxed starting structures about the site. Where a first round of those gave a form of the wanted sort, with an even number of electrons, a learned potential proposed more. The lowest form of that sort was taken, which needn't be the lowest in the cell. Where hops were searched, it then settled, step by step, into any lower minimum that it reaches with its charge kept, either over less than 0.2 eV or, if that minimum is no hop away, by a way no higher than its lowest hop. The film wasn't annealed about it. The two added O stay bonded: as a molecule at 0, a superoxide at −1 and a peroxide at −2. Unlike other even forms, the molecule was relaxed with spin, as a triplet, and has to keep at least 1.4 of its spin of 2 on its own atoms. Two separate added O may lie lower, and so may the charge −4, as two oxide ions. The first starts lay within about 3.5 Å of the chosen O, and were followed wherever they relaxed to. No dispersion correction was added, which would lower a molecule's energy in the film. Its turning and rattling are treated as harmonic vibrations, which is crude in a wide void. A formation energy has the Fermi level at the same method's conduction edge, counts O from ½O₂ at rest, and has Kumagai and Oba's correction for a charge's images. A level (q/q′) is the Fermi level at which those charges' lowest forms tie. Unless they say otherwise, levels are counted from the same method's conduction edge in the perfect cell, with its atoms at rest, so a positive one is in the band. The valence edge is that cell's highest filled level, and a level under it means that the holes would rather be in the band. Two charges' forms may lie at different places, and what is calculated from both then includes the energy of that move. A site that has no such form, as one that traps nothing, has no value. Two sites that lead to one form count once. Each quantity is over the sites that have it in all the methods shown, if there are at least four, and a method that lacks over a fifth of its sites isn't shown. Any groups are by the metals about the defect's anion, or for a level or a filling about the O that was taken out.", "film's_making": "The film is modelled by 6 cubic, periodic and stoichiometric cells of 168 atoms, with no surface and no hydrogen of their own. A learned potential cooled each from a melt, at 10 K/ps from 1,900 to 700 K, at no pressure. 2 more of this film's cells were dropped for beginning to crystallise. r²SCAN relaxed the cells to zero pressure, though a cube keeps a shear stress of about 1 GPa, and aged them: it put a vacancy (neutral, and +2) or a proton at each O, or a hydride beside each metal atom, relaxed, undid that and relaxed again, and kept any form that was over 0.04 eV lower with no O–O or metal–metal bond. A wider search can still find lower ones. A sputtered or ALD film isn't made so, and its structure may differ.", "known_errors": {"levels": "At 30 sites of ten such defects in three compositions, r²SCAN's search was repeated with up to twice the starts and other random shakes. Of their 55 forms, 51 kept their energy within 0.05 eV. The other four differed by 0.3 to 0.5 eV (20 to 35% of r²SCAN's mean gap), two each way, so a search can miss a lower form. In cells four times as large, relaxed again in r²SCAN at the lower cutoff and with no new search, 55 formation energies moved by 0.13 eV, and 39 levels by 0.12 (root mean squares; both about 9% of that gap). Those of charged added O, of two holes and of two trapped electrons moved by up to 0.5. At the same structures, 16 r²SCAN levels differed in VASP by 0.04 eV, and 47 formation energies by 0.08 (root mean squares; 3 and 6% of that gap). From each method's conduction edge, 27 two-electron levels of added O, and of N, F or Cl in an O's place, lay on average 0.60 eV higher in r²SCAN than in the RPA with G₀W₀'s edge, and 0.42 higher in HSE06 (20 and 14% of G₀W₀'s gap). DD-PBE0's and HISS's differed from the RPA's by 2 and 4% of it (root mean squares)."}, "lab_check": {"levels": "No energy or level of this defect in an amorphous film was compared with a measurement, so those and their trends with composition are unchecked. We found no sound measured energy of a peroxide of In, Ga or Zn. In crystals, the enthalpies of making Li₂O₂, SrO₂ and BaO₂ from their metals' oxides and O₂ were compared with measured ones, at 298 K and with r²SCAN's harmonic modes. HSE06's were too high by 0.29 eV for each added O (a root mean square; 49% of their size), which misses our bar of 0.2 eV, DD-PBE0's by 49%, HISS's by 41% and r²SCAN's by 27%. HSE06's changes between metals were off by 17% of the measured changes, within our bar of 50%. HSE06's gap of amorphous InGaZnO₄ is 21% under measured ones, and DD-PBE0's and HISS's are 8 to 9% over."}, "density_g/cm³": 6.04, "sites": "6 in 6 cells, each an O that was chosen beside its cell's widest void", "of_which_had_their_hops_searched,_and_so_could_settle_lower": 6, "mean_gap_eV": {"r²SCAN": 1.12, "HSE06": 2.21, "DD-PBE0": 3.07, "HISS": 3.14, "HSE06, relaxed": 2.27}, "sites_with_a_form_from_r²SCAN's_search,_by_charge": {"0": 6, "−1": 6, "−2": 6}, "sites_with_both_even_charges,_by_the_stablest_at_the_conduction_edge": {"r²SCAN": {"−2": 5, "−1": 1}, "HSE06": {"−2": 5, "−1": 1}, "DD-PBE0": {"−2": 6}, "HISS": {"−2": 6}, "HSE06, relaxed": {"−2": 5, "−1": 1}}, "the level (0/−2) from the conduction edge, in eV": {"sites": 6, "mean": {"r²SCAN": -0.33, "HSE06": -0.54, "DD-PBE0": -0.91, "HISS": -0.98, "HSE06, relaxed": -0.57}, "standard_deviation": {"r²SCAN": 0.24, "HSE06": 0.24, "DD-PBE0": 0.24, "HISS": 0.27, "HSE06, relaxed": 0.25}, "least": {"r²SCAN": -0.54, "HSE06": -0.77, "DD-PBE0": -1.14, "HISS": -1.28, "HSE06, relaxed": -0.79}, "most": {"r²SCAN": 0.1, "HSE06": -0.11, "DD-PBE0": -0.48, "HISS": -0.53, "HSE06, relaxed": -0.13}}, "the level (0/−1) from the conduction edge, in eV": {"sites": 6, "mean": {"r²SCAN": -0.52, "HSE06": -0.81, "DD-PBE0": -1.19, "HISS": -1.33, "HSE06, relaxed": -0.82}, "standard_deviation": {"r²SCAN": 0.19, "HSE06": 0.19, "DD-PBE0": 0.2, "HISS": 0.23, "HSE06, relaxed": 0.2}, "least": {"r²SCAN": -0.77, "HSE06": -1.03, "DD-PBE0": -1.41, "HISS": -1.64, "HSE06, relaxed": -1.04}, "most": {"r²SCAN": -0.2, "HSE06": -0.46, "DD-PBE0": -0.83, "HISS": -0.93, "HSE06, relaxed": -0.47}}, "the level (−1/−2) from the conduction edge, in eV": {"sites": 6, "mean": {"r²SCAN": -0.13, "HSE06": -0.28, "DD-PBE0": -0.64, "HISS": -0.64, "HSE06, relaxed": -0.31}, "standard_deviation": {"r²SCAN": 0.31, "HSE06": 0.31, "DD-PBE0": 0.31, "HISS": 0.34, "HSE06, relaxed": 0.31}, "least": {"r²SCAN": -0.45, "HSE06": -0.67, "DD-PBE0": -1.04, "HISS": -1.1, "HSE06, relaxed": -0.68}, "most": {"r²SCAN": 0.4, "HSE06": 0.24, "DD-PBE0": -0.12, "HISS": -0.13, "HSE06, relaxed": 0.21}}, "the correlation energy U, which is the second electron's level less the first's, in eV": {"sites": 6, "mean": {"r²SCAN": 0.39, "HSE06": 0.53, "DD-PBE0": 0.55, "HISS": 0.69, "HSE06, relaxed": 0.5}, "standard_deviation": {"r²SCAN": 0.15, "HSE06": 0.17, "DD-PBE0": 0.18, "HISS": 0.22, "HSE06, relaxed": 0.15}, "least": {"r²SCAN": 0.18, "HSE06": 0.21, "DD-PBE0": 0.21, "HISS": 0.27, "HSE06, relaxed": 0.24}, "most": {"r²SCAN": 0.6, "HSE06": 0.7, "DD-PBE0": 0.71, "HISS": 0.87, "HSE06, relaxed": 0.68}}, "the formation energy at charge 0, in eV": {"sites": 6, "mean": {"r²SCAN": 0.86, "HSE06": 1.41, "DD-PBE0": 1.4, "HISS": 1.4, "HSE06, relaxed": 1.38}, "standard_deviation": {"r²SCAN": 0.31, "HSE06": 0.37, "DD-PBE0": 0.36, "HISS": 0.37, "HSE06, relaxed": 0.34}, "least": {"r²SCAN": 0.42, "HSE06": 0.9, "DD-PBE0": 0.91, "HISS": 1.0, "HSE06, relaxed": 0.88}, "most": {"r²SCAN": 1.32, "HSE06": 1.92, "DD-PBE0": 1.91, "HISS": 1.95, "HSE06, relaxed": 1.86}}, "the formation energy at charge −1, in eV": {"sites": 6, "mean": {"r²SCAN": 0.34, "HSE06": 0.61, "DD-PBE0": 0.22, "HISS": 0.07, "HSE06, relaxed": 0.56}, "standard_deviation": {"r²SCAN": 0.46, "HSE06": 0.49, "DD-PBE0": 0.49, "HISS": 0.5, "HSE06, relaxed": 0.49}, "least": {"r²SCAN": -0.35, "HSE06": -0.12, "DD-PBE0": -0.51, "HISS": -0.64, "HSE06, relaxed": -0.16}, "most": {"r²SCAN": 0.84, "HSE06": 1.17, "DD-PBE0": 0.78, "HISS": 0.69, "HSE06, relaxed": 1.12}}, "the formation energy at charge −2, in eV": {"sites": 6, "mean": {"r²SCAN": 0.2, "HSE06": 0.33, "DD-PBE0": -0.42, "HISS": -0.56, "HSE06, relaxed": 0.24}, "standard_deviation": {"r²SCAN": 0.71, "HSE06": 0.73, "DD-PBE0": 0.72, "HISS": 0.73, "HSE06, relaxed": 0.73}, "least": {"r²SCAN": -0.67, "HSE06": -0.59, "DD-PBE0": -1.35, "HISS": -1.56, "HSE06, relaxed": -0.68}, "most": {"r²SCAN": 1.19, "HSE06": 1.3, "DD-PBE0": 0.54, "HISS": 0.36, "HSE06, relaxed": 1.22}}}